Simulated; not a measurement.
{"formula": "KBa2USe5", "space_group": "Immm", "property": "magnetic ordering temperature, exchange couplings and magnons", "method": {"name": "r²SCAN+rVV10 fit to collinear orders' energies, with a classical Monte Carlo", "program": "The DFT code and UppASD 6.0.2", "known_error": "Our tests had too few crystals with such spins to give its error."}, "notes": ["These values belong to the calculated collinear order, which may well not be the real one, and another order would have others.", "The couplings are from the energies of collinear orders, with the relaxed crystal held. 12 runs were made, in cells of up to 36 atoms. The k-meshes have 18 to 36 points.", "The Curie–Weiss temperature is much rougher than an ordering temperature, and can have the wrong sign where couplings compete.", "With the same couplings, quantum spins S would have mean-field and Curie–Weiss temperatures (S + 1)/S times as large as these classical ones.", "The remaining notes are on the crystal's structure and ground state.", "A partly filled 5f shell has several states in r²SCAN, and a calculation can end in one that is up to 0.1 eV per atom above the lowest, with another gap and another ranking of the magnetic orders.", "The ground state's moments on uranium are the spins alone, without the orbital moments that spin–orbit coupling brings. The real moments on uranium, and their order, may be quite different, or they may vanish.", "r²SCAN puts the filled 5f levels of uranium too high and the empty ones too low, so the real gap may be much wider than r²SCAN's.", "With spin–orbit coupling a gap in r²SCAN+rVV10 is usually too narrow, so it needn't be nearer the real one than the gap without.", "r²SCAN+rVV10 can choose the wrong magnetic order, or give one to a crystal that really has none."], "caution": "Some of these results are doubtful; see the notes after them.", "structure": {"cell": {"a": 5.326, "b": 7.774, "c": 15.433}, "sites": [["K", "2a", 0, 0, 0], ["Ba", "4j", 0.5, 0, 0.2903], ["U", "2c", 0.5, 0.5, 0], ["Se", "2d", 0.5, 0, 0.5], ["Se", "8l", 0, 0.2394, 0.3697]], "relaxed_in": "r²SCAN+rVV10", "starting_structure": "a calculated one from the Alexandria database"}, "values": {"neel_temperature_K": null}, "ground_state": {"method": "r²SCAN+rVV10", "program": "dft", "energy_above_hull_meV_per_atom": 61, "magnetic_order": "antiferromagnetic"}, "notes_on_the_results": {"notes": ["The fit is too poor for any of the figures below to be given as a value. Such a misfit comes from couplings of more than two spins, from orbitals that are filled differently in different orders, or from longer couplings than could be fitted.", "They are fitted to E = −Σ J e·e over pairs of unit vectors, so a positive J favours parallel spins. There are 3 couplings, out to 9.0 Å, which take in those of longer bonds. Of the couplings, 2 are too small to tell from none, and taken as none. The fit misses the energies by 79 meV per spin, where those energies span 310 meV per spin. The spins are U 1.0 μB, as their shares of the net moment when all are parallel. Spin–orbit coupling is left out, and the functional describes the f moments of U badly, so what follows may be far from the truth.", "The chief couplings in meV, each with the first atom's number of such neighbours and how their spins lie: U–U +58.6 (2 at 7.77 Å, opposed).", "All of one atom's couplings add up to: U −117 meV. In such a sum each counts as positive where it favours this order. In the model, parallel spins lie 117 meV per spin below this order, with the structure held.", "Cooled in UppASD, the model ends in a spiral or canted state, 120 meV per spin below this order. In that state the U–U pairs at 7.77 Å that are opposed in this order have a mean cosine of +1.00. The gain is under twice what the fit misses its own energies by, so it doesn't show which state is really lower.", "In a classical Monte Carlo (UppASD) the cooled state orders at 10 K, against 453 K in mean field. That state isn't the collinear order that was calculated. Its couplings of over a twentieth of the strongest join the spins only into chains. The Monte Carlo's figure then rests on what little holds the order together, and on the shape of the sample that was simulated, so it isn't given as a value. Whether and where the real crystal orders would also depend on quantum fluctuations and on the anisotropy, which is left out. The Curie–Weiss temperature is +453 K for these classical spins."]}, "run_times": {"this_property": ["r²SCAN+rVV10 single point, 12 runs (spin-polarised): from 8 s (18 atoms, 36 k-points) to 89 s (18 atoms, 30 k-points) on 16 vCPUs, summing to 5.6 min.", "UppASD, classical Heisenberg Monte Carlo temperature scan with the model's ground state (2 spins and 2 couplings per cell, supercells of some thousands of spins): 52 s on 16 vCPUs (AMD EPYC).", "Together these used 1.7 vCPU-hours."]}}